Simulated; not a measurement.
{"formula": "NpAsS", "space_group": "P2_1/m", "property": "band gap", "method": {"name": "HSE06, without phonons or spin–orbit coupling", "program": "dft", "known_error": "In our tests HSE06 left no gap in two magnets that are measured to have one of about 1 eV or more."}, "notes": ["The calculation keeps the crystal's symmetry, so it could miss a gap that needs orbitals or charges to order, or atoms to pair.", "The remaining notes are on the crystal's structure and ground state.", "A partly filled 5f shell has several states in r²SCAN, and a calculation can end in one that is up to 0.1 eV per atom above the lowest, with another gap and another ranking of the magnetic orders. In our tests, r²SCAN's volumes for metals with moments on uranium, plutonium or americium ran from 6% too small to 15% too large. An order of the 5f electrons can distort a crystal far more here than it really does: in our tests it strained a cubic one by 3.5%.", "The ground state's moments on neptunium are the spins alone, without the orbital moments that spin–orbit coupling brings. The real moments on neptunium, and their order, may be quite different, and in many such metals they vanish.", "DFT can miss strong correlation in the 5f bands of neptunium, so the real states at the Fermi level may be quite different.", "r²SCAN can give a metal moments that are too large, or that the real one lacks, and can choose the wrong order."], "caution": "The crystal's structure or ground state is in some doubt; see the notes after the results.", "structure": {"cell": {"a": 3.946, "b": 3.898, "c": 8.544, "beta": 90.72}, "sites": [["Np", "2e", 0.2397, 0.25, 0.29], ["As", "2e", 0.7108, 0.25, 0.005], ["S", "2e", 0.2545, 0.25, 0.6299]], "relaxed_in": "r²SCAN", "starting_structure": "a calculated one from the Materials Project"}, "values": {"band_gap_eV": 0.0}, "ground_state": {"method": "r²SCAN", "program": "dft", "energy_above_hull_meV_per_atom": 0, "band_gap_eV": 0.0, "band_gap_with_spin_orbit_eV": 0.0, "magnetic_order": "ferromagnetic", "kind_of_order_is_decided_in_this_method": false}, "notes_on_the_results": {"notes": ["Neither spin has a gap at the Fermi level in HSE06.", "The remaining notes are on the crystal's structure and ground state.", "The crystal's relaxation began in space group P4/nmm with 6 atoms in the primitive cell, and didn't keep that symmetry.", "The magnetic order is undecided, since the lowest states are too close to rank with confidence.", "Spin–orbit coupling takes the ground state's density of states at the Fermi level from 0.11 to 0.15 per eV per atom."]}, "run_times": {"this_property": ["HSE06 single point with band energies, 2 runs (6 atoms, 147 k-points, bands at 12 k-points, spin-polarised): 7.1 to 8.3 min each on 16 vCPUs (AMD EPYC).", "PBEsol+U single point, 4 runs (6 atoms, 18 k-points, spin-polarised): 6 to 38 s each on 4 vCPUs (AMD EPYC), summing to 68 s.", "PBEsol+U search for the lowest filling of the orbitals (6 atoms, 18 k-points, spin-polarised, light settings): 43 s on 4 vCPUs (AMD EPYC).", "Together these used 4.2 vCPU-hours."]}}